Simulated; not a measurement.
{"formula": "HfO2", "crystal": "monoclinic HfO2", "space_group": "P2_1/c", "property": "how much a point defect lowers the lattice thermal conductivity", "of": {"defect": "P on O's site", "site": "4e (0.4295, 0.1655, 0.6568)", "charge": 1, "unpaired_electrons": 0, "guest's_distance_from_that_site_in_r²SCAN_Å": 1.3, "masses_amu": {"P": 31.0, "O": 16.0}, "1e20_per_cm3_as_percent_of_the_atoms": 0.11}, "series": ["Defects on O's site in monoclinic HfO2, at a charge of +1, as scatterers of heat", "P on O's site in monoclinic HfO2, at each charge, as a scatterer of heat", "P on O's site in different crystals, at a charge of +1, as a scatterer of heat"], "method": {"programs": "VASP 6.6.1 for the forces, phono3py 4.13 for three-phonon scattering and the Boltzmann equation, FourPhonon 1.3 for four-phonon scattering, and our own scripts for the sum over the three lowest branches, isotope scattering (by Tamura's formula), relaxations, force constants and T-matrix", "steps": ["The defect's spin and starting structure were taken from a separate search of ours in VASP, among several structures. By that search's energies in r²SCAN, set against HSE06's band edges, this is its stable charge for Fermi levels from 2.76 to 3.38 eV above the valence-band top, in a gap of 5.68 eV.", "It was relaxed in r²SCAN in supercells of 72 and 144 sites, and from r²SCAN's structure in HSE06 and in PBEsol in 72, each at that method's own lattice constants, in a uniform background charge. Its distances and stretching constants are given for the large supercell in r²SCAN, and for the small one in the other two.", "In each of those, force constants were calculated for the guest and its first neighbours, and for any far-moved or spin-bearing atoms and their neighbours, by moves of ±0.02 Å, with symmetry used for equivalent atoms. In r²SCAN's small supercell that was done for the nearest 17 atoms, out to about the second neighbours, and every method takes the outer ones' part from there. HSE06 and PBEsol take the change from the small supercell to the large one from r²SCAN. Further out, to about 9 Å, the change in the force constants comes from the defect's strain and the pure crystal's third-order constants.", "Each phonon's rate of scattering is the T-matrix's, which holds to all orders for one defect in an endless crystal (after Mingo and others, 2010). It's averaged over the defect's orientations, multiplied by the concentration, and added to the phonon's other rates. A rate that is given for a frequency is a weighted mean over the phonons within about 12% of it, each scaled to it as the fourth power (or within about 20% and as the square, for the pure crystal's). So near a sharp resonance it can be far from the rate at that very frequency. Mass and bonds interfere, so their separate parts don't add up to the whole. A resonance here is a frequency at which one scattering channel's phase shift rises through an odd multiple of π/2, where that channel scatters as strongly as it can. It may be sharp or very broad, and is counted only if the shift goes on by at least 0.1π before it falls back. The shifts are found with the crystal's spectrum smoothed over about 0.2% of its highest frequency, so a resonance that needs a sharper feature of that spectrum, such as a flat band's edge, isn't counted. In 200 tests on coarser grids of frequencies and wavevectors, 96% gave the same result within 3%. In the others the lowest resonance moved by up to 60%, or was found on only one grid.", "The pure crystal was relaxed in each method, at 0 K and with no thermal expansion. HSE06's was relaxed in r²SCAN with the hybrid's change in the forces and stress added, as found in a supercell of 72 atoms.", "Its harmonic force constants come from moving each atom by ±0.02 Å, in r²SCAN in a supercell of 144 atoms. HSE06's and PBEsol's are those, plus the method's own difference from r²SCAN in 72 atoms. Each supercell has one k-point, away from Γ, and a cutoff of 420 eV. The dipoles' long-range part has VASP's Born charges in PBEsol, and the electronic permittivity in r²SCAN from our DFT code. It's multiplied by 1.03 in HSE06 and 0.92 in PBEsol, as fitted to their distant force constants.", "Its third- and fourth-order constants were fitted to the forces in small, randomly shaken supercells, in r²SCAN and in PBEsol. HSE06 has no fit of its own. It takes r²SCAN's, with the third order multiplied by 1.02, the ratio of the two methods' cubic forces in one shaken supercell.", "The conductivity is the lattice's alone, with three-phonon, four-phonon and natural isotope scattering, and is a mean over directions unless one is named. Relaxation times were summed over a mesh of 2,197 wavevectors, except in the three lowest branches, which our own script summed over 6,000 distinct ones that crowd towards Γ. There the three- and four-phonon rates are interpolated, with the three-phonon ones near Γ calculated on meshes two and four times as fine. For longer waves than were calculated, both are taken to fall as the square of the frequency. What the full solution of the Boltzmann equation adds to the relaxation times' result was taken from a mesh of 125 wavevectors, and the tunnelling between branches was added."], "known_error": "This method missed our pass mark against measurements at 300 K. For 11 impurities that give few free carriers, r²SCAN's added thermal resistivity is typically off by a factor of 1.6, either way, where the mark was 1.5. The worst three are off by 2.5 to 3, and the conductivity itself typically by 22%. Of 21 pairs of their samples that differ clearly, 15 are in the right order. A twelfth impurity gave no result. No oxide is in that check. It's much worse for dopants that give free carriers. For five in Si, 3C-SiC and GaN, the measured added resistivity is typically four times r²SCAN's, and can be far more, probably because the carriers' own scattering is left out. So these values aren't those of a crystal with that many free carriers. The change in the force constants is cut off beyond the nearest atoms, in every method alike. Against r²SCAN's own forces for a frozen sound wave, on ten dopants, that put the bonds' part of the scattering off by about 10% in the middle of the acoustic band, and by a typical factor of 1.5 (2.7 at worst) at the lowest frequencies tested, either way. Against published calculations of 12 defects, r²SCAN's added resistivity is within 40% for nine. For three shallow dopants it's about two to four times smaller than theirs, which we haven't explained."}, "results": {"r²SCAN": {"mean_conductivity_at_300_K_without_free_carriers_W_per_m_K": {"pure": 13.1, "1e17 per cm³": 13.1, "1e18 per cm³": 13.0, "1e19 per cm³": 12.6, "1e20 per cm³": 10.2, "1e21 per cm³": 5.18}, "defects_per_cm3_that_lower_it_by": {"a tenth": 3.4e+19, "half": 5.2e+20}, "with_1e20_defects_per_cm3": {"fall_at_300_K_percent": 22, "added_thermal_resistivity_at_300_K_m_K_per_kW": 22, "conductivity_at_300_K_with_part_of_the_scattering_W_per_m_K": {"the change of mass alone": 12.9, "the change of the bonds alone": 10.2}, "other_conductivities_W_per_m_K": {"along a, at 300 K": {"pure": 13.1, "with_defects": 10.2}, "along b, at 300 K": {"pure": 14.9, "with_defects": 11.4}, "across a and b, at 300 K": {"pure": 11.2, "with_defects": 8.88}, "at 200 K": {"pure": 21.7, "with_defects": 14.5}, "at 400 K": {"pure": 9.51, "with_defects": 7.93}, "at 600 K": {"pure": 6.32, "with_defects": 5.64}, "with boundaries that limit free paths to 20 nm, at 300 K": {"pure": 5.41, "with_defects": 4.48}, "with boundaries that limit free paths to 100 nm, at 300 K": {"pure": 8.42, "with_defects": 6.49}, "with boundaries that limit free paths to 1000 nm, at 300 K": {"pure": 11.4, "with_defects": 8.62}}, "below_which_half_of_the_heat_is_carried_by_relaxation_times_at_300_K": {"frequency_THz": {"pure": 2.3}, "free_path_nm": {"pure": 41}}, "mean_scattering_rates_of_phonons_at_300_K_per_ns": {"1.5 THz": {"by_the_defects": 7.9, "by_their_mass_alone": 0.0093, "by_their_bonds_alone": 7.5, "in_the_pure_crystal": 40}, "2 THz": {"by_the_defects": 33, "by_their_mass_alone": 0.029, "by_their_bonds_alone": 29, "in_the_pure_crystal": 61}, "3 THz": {"by_the_defects": 75, "by_their_mass_alone": 0.22, "by_their_bonds_alone": 72, "in_the_pure_crystal": 120}, "4 THz": {"by_the_defects": 87, "by_their_mass_alone": 2.1, "by_their_bonds_alone": 86, "in_the_pure_crystal": 180}, "6 THz": {"by_the_defects": 130, "by_their_mass_alone": 14, "by_their_bonds_alone": 130, "in_the_pure_crystal": 330}, "8 THz": {"by_the_defects": 130, "by_their_mass_alone": 27, "by_their_bonds_alone": 130, "in_the_pure_crystal": 670}}}, "lowest_resonance": {"frequency_THz": 6.1}, "the_guest's_neighbours": [{"to": "1 O", "distance_Å": 1.77, "stretching_constant_eV_per_Å2": 10.7}, {"to": "2 Hf", "distance_Å": 2.47, "stretching_constant_eV_per_Å2": 10.0}, {"to": "1 Hf", "distance_Å": 2.55, "stretching_constant_eV_per_Å2": 6.6}, {"to": "1 O", "distance_Å": 2.57, "stretching_constant_eV_per_Å2": 1.2}, {"to": "1 O", "distance_Å": 3.07, "stretching_constant_eV_per_Å2": 1.5}, {"to": "1 O", "distance_Å": 3.22, "stretching_constant_eV_per_Å2": 0.6}, {"to": "1 Hf", "distance_Å": 3.22, "stretching_constant_eV_per_Å2": 0.5}], "O's_neighbours_in_the_pure_crystal": [{"to": "1 Hf", "distance_Å": 2.03, "stretching_constant_eV_per_Å2": 7.6}, {"to": "1 Hf", "distance_Å": 2.04, "stretching_constant_eV_per_Å2": 6.7}, {"to": "1 Hf", "distance_Å": 2.13, "stretching_constant_eV_per_Å2": 3.9}, {"to": "1 O", "distance_Å": 2.52, "stretching_constant_eV_per_Å2": 4.9}, {"to": "1 O", "distance_Å": 2.56, "stretching_constant_eV_per_Å2": 4.6}], "principal_stiffnesses_against_moving_that_atom_alone_eV_per_Å2": {"P": [10.6, 14.5, 27.2], "O in the pure crystal": [5.1, 15.2, 26.8]}}, "HSE06": {"mean_conductivity_at_300_K_without_free_carriers_W_per_m_K": {"pure": 13.0, "1e17 per cm³": 13.0, "1e18 per cm³": 13.0, "1e19 per cm³": 12.6, "1e20 per cm³": 10.2, "1e21 per cm³": 5.22}, "defects_per_cm3_that_lower_it_by": {"a tenth": 3.4e+19, "half": 5.3e+20}, "with_1e20_defects_per_cm3": {"fall_at_300_K_percent": 22, "added_thermal_resistivity_at_300_K_m_K_per_kW": 22, "conductivity_at_300_K_with_part_of_the_scattering_W_per_m_K": {"the change of mass alone": 12.9, "the change of the bonds alone": 10.3}, "other_conductivities_W_per_m_K": {"along a, at 300 K": {"pure": 13.2, "with_defects": 10.3}, "along b, at 300 K": {"pure": 14.6, "with_defects": 11.2}, "across a and b, at 300 K": {"pure": 11.4, "with_defects": 9.01}, "at 200 K": {"pure": 21.7, "with_defects": 14.6}, "at 400 K": {"pure": 9.49, "with_defects": 7.93}, "at 600 K": {"pure": 6.31, "with_defects": 5.65}, "with boundaries that limit free paths to 20 nm, at 300 K": {"pure": 5.4, "with_defects": 4.48}, "with boundaries that limit free paths to 100 nm, at 300 K": {"pure": 8.4, "with_defects": 6.49}, "with boundaries that limit free paths to 1000 nm, at 300 K": {"pure": 11.3, "with_defects": 8.62}}, "below_which_half_of_the_heat_is_carried_by_relaxation_times_at_300_K": {"frequency_THz": {"pure": 2.3}, "free_path_nm": {"pure": 41}}, "mean_scattering_rates_of_phonons_at_300_K_per_ns": {"1.5 THz": {"by_the_defects": 7.7, "by_their_mass_alone": 0.0088, "by_their_bonds_alone": 7.2, "in_the_pure_crystal": 40}, "2 THz": {"by_the_defects": 32, "by_their_mass_alone": 0.028, "by_their_bonds_alone": 28, "in_the_pure_crystal": 61}, "3 THz": {"by_the_defects": 75, "by_their_mass_alone": 0.19, "by_their_bonds_alone": 72, "in_the_pure_crystal": 120}, "4 THz": {"by_the_defects": 88, "by_their_mass_alone": 1.9, "by_their_bonds_alone": 86, "in_the_pure_crystal": 190}, "6 THz": {"by_the_defects": 130, "by_their_mass_alone": 15, "by_their_bonds_alone": 130, "in_the_pure_crystal": 330}, "8 THz": {"by_the_defects": 120, "by_their_mass_alone": 25, "by_their_bonds_alone": 130, "in_the_pure_crystal": 670}}}, "lowest_resonance": {"frequency_THz": 5.8}, "the_guest's_neighbours": [{"to": "1 O", "distance_Å": 1.76, "stretching_constant_eV_per_Å2": 12.3}, {"to": "1 Hf", "distance_Å": 2.46, "stretching_constant_eV_per_Å2": 10.3}, {"to": "1 Hf", "distance_Å": 2.48, "stretching_constant_eV_per_Å2": 10.1}, {"to": "1 Hf", "distance_Å": 2.53, "stretching_constant_eV_per_Å2": 6.9}, {"to": "1 O", "distance_Å": 2.58, "stretching_constant_eV_per_Å2": 1.2}, {"to": "1 O", "distance_Å": 3.06, "stretching_constant_eV_per_Å2": 1.4}, {"to": "1 O", "distance_Å": 3.19, "stretching_constant_eV_per_Å2": 0.7}, {"to": "1 Hf", "distance_Å": 3.23, "stretching_constant_eV_per_Å2": 0.6}], "O's_neighbours_in_the_pure_crystal": [{"to": "1 Hf", "distance_Å": 2.03, "stretching_constant_eV_per_Å2": 7.2}, {"to": "1 Hf", "distance_Å": 2.04, "stretching_constant_eV_per_Å2": 6.5}, {"to": "1 Hf", "distance_Å": 2.12, "stretching_constant_eV_per_Å2": 4.1}, {"to": "1 O", "distance_Å": 2.52, "stretching_constant_eV_per_Å2": 5.0}, {"to": "1 O", "distance_Å": 2.55, "stretching_constant_eV_per_Å2": 5.0}], "principal_stiffnesses_against_moving_that_atom_alone_eV_per_Å2": {"P": [10.9, 15.1, 28.3], "O in the pure crystal": [5.2, 15.7, 27.0]}}, "PBEsol": {"mean_conductivity_at_300_K_without_free_carriers_W_per_m_K": {"pure": 13.2, "1e17 per cm³": 13.2, "1e18 per cm³": 13.2, "1e19 per cm³": 12.7, "1e20 per cm³": 10.0, "1e21 per cm³": 5.01}, "defects_per_cm3_that_lower_it_by": {"a tenth": 3e+19, "half": 4.6e+20}, "with_1e20_defects_per_cm3": {"fall_at_300_K_percent": 24, "added_thermal_resistivity_at_300_K_m_K_per_kW": 24, "conductivity_at_300_K_with_part_of_the_scattering_W_per_m_K": {"the change of mass alone": 13.1, "the change of the bonds alone": 10.1}, "other_conductivities_W_per_m_K": {"along a, at 300 K": {"pure": 13.0, "with_defects": 9.9}, "along b, at 300 K": {"pure": 15.4, "with_defects": 11.4}, "across a and b, at 300 K": {"pure": 11.3, "with_defects": 8.72}, "at 200 K": {"pure": 22.2, "with_defects": 14.4}, "at 400 K": {"pure": 9.56, "with_defects": 7.82}, "at 600 K": {"pure": 6.33, "with_defects": 5.58}, "with boundaries that limit free paths to 20 nm, at 300 K": {"pure": 5.37, "with_defects": 4.4}, "with boundaries that limit free paths to 100 nm, at 300 K": {"pure": 8.44, "with_defects": 6.38}, "with boundaries that limit free paths to 1000 nm, at 300 K": {"pure": 11.4, "with_defects": 8.45}}, "below_which_half_of_the_heat_is_carried_by_relaxation_times_at_300_K": {"frequency_THz": {"pure": 2.3}, "free_path_nm": {"pure": 42}}, "mean_scattering_rates_of_phonons_at_300_K_per_ns": {"1.5 THz": {"by_the_defects": 11, "by_their_mass_alone": 0.0098, "by_their_bonds_alone": 9.8, "in_the_pure_crystal": 40}, "2 THz": {"by_the_defects": 46, "by_their_mass_alone": 0.031, "by_their_bonds_alone": 39, "in_the_pure_crystal": 60}, "3 THz": {"by_the_defects": 76, "by_their_mass_alone": 0.27, "by_their_bonds_alone": 73, "in_the_pure_crystal": 120}, "4 THz": {"by_the_defects": 85, "by_their_mass_alone": 2.8, "by_their_bonds_alone": 84, "in_the_pure_crystal": 180}, "6 THz": {"by_the_defects": 130, "by_their_mass_alone": 15, "by_their_bonds_alone": 120, "in_the_pure_crystal": 320}, "8 THz": {"by_the_defects": 120, "by_their_mass_alone": 28, "by_their_bonds_alone": 120, "in_the_pure_crystal": 670}}}, "lowest_resonance": {"frequency_THz": 5.2}, "the_guest's_neighbours": [{"to": "1 O", "distance_Å": 1.79, "stretching_constant_eV_per_Å2": 9.6}, {"to": "2 Hf", "distance_Å": 2.47, "stretching_constant_eV_per_Å2": 9.6}, {"to": "1 Hf", "distance_Å": 2.53, "stretching_constant_eV_per_Å2": 6.9}, {"to": "1 O", "distance_Å": 2.56, "stretching_constant_eV_per_Å2": 1.0}, {"to": "1 O", "distance_Å": 3.06, "stretching_constant_eV_per_Å2": 1.4}, {"to": "1 O", "distance_Å": 3.19, "stretching_constant_eV_per_Å2": 0.7}, {"to": "1 Hf", "distance_Å": 3.2, "stretching_constant_eV_per_Å2": 0.6}], "O's_neighbours_in_the_pure_crystal": [{"to": "1 Hf", "distance_Å": 2.03, "stretching_constant_eV_per_Å2": 7.2}, {"to": "1 Hf", "distance_Å": 2.04, "stretching_constant_eV_per_Å2": 6.7}, {"to": "1 Hf", "distance_Å": 2.12, "stretching_constant_eV_per_Å2": 4.1}, {"to": "1 O", "distance_Å": 2.52, "stretching_constant_eV_per_Å2": 4.6}, {"to": "1 O", "distance_Å": 2.56, "stretching_constant_eV_per_Å2": 4.5}], "principal_stiffnesses_against_moving_that_atom_alone_eV_per_Å2": {"P": [9.5, 13.4, 25.7], "O in the pure crystal": [4.8, 14.6, 26.2]}}}, "agreement": "At 300 K, 1e20 of these defects per cm³ lower the mean conductivity by 22% in r²SCAN, 22% in HSE06 and 24% in PBEsol. So the methods agree closely on the added resistivity, whose largest value is 1.11 times the smallest. Beside that of the O that it replaces, the guest's mean stiffness is 11% higher in r²SCAN, 13% higher in HSE06 and 7% higher in PBEsol. In every method the change of the bonds alone scatters more than that of mass. The lowest resonance is at 6.1 THz in r²SCAN, 5.8 THz in HSE06 and 5.2 THz in PBEsol.", "structure": {"host": {"cell_in_Å": {"r²SCAN": {"a": 5.09, "b": 5.158, "c": 5.266, "β": 99.473}, "HSE06": {"a": 5.091, "b": 5.147, "c": 5.263, "β": 99.523}, "PBEsol": {"a": 5.075, "b": 5.156, "c": 5.243, "β": 99.625}}, "sites_in_r²SCAN": [["Hf", "4e", 0.2237, 0.0417, 0.2922], ["O", "4e", 0.0523, 0.7422, 0.5209], ["O", "4e", 0.4295, 0.1655, 0.6568]], "starting_structure": "a measured one from the Crystallography Open Database"}, "the_guest's_place_in_r²SCAN_as_fractions_of_the_cell": [0.427, 0.084, 0.89], "nearby_atoms_in_r²SCAN_in_Å_from_the_guest_with_x_along_a_and_y_in_the_plane_of_a_and_b": [["P", 0.0, 0.0, 0.0], ["O", -0.13, 1.25, 1.25], ["Hf", -1.13, 2.13, -0.53], ["Hf", 2.19, -0.7, -0.91], ["Hf", -1.43, -0.32, 2.08], ["O", 0.92, -2.37, -0.36], ["O", 0.3, -1.38, 2.41], ["O", -2.62, 0.88, 0.51], ["O", 2.68, 0.83, 0.46], ["O", -2.13, -1.79, 0.71], ["O", -1.53, -1.73, -1.89], ["O", -2.0, 0.95, -2.13], ["O", 0.75, 2.97, -0.31], ["Hf", -0.56, -0.26, -3.16], ["O", 1.2, -1.19, -2.74], ["Hf", 1.58, 2.41, 1.63], ["Hf", -3.14, -0.64, -0.9], ["Hf", -0.92, -3.25, -0.51]]}, "notes": {"on all the methods": ["These values are for this defect alone, spread at random, with no clusters or precipitates. The higher concentrations may be far more than the crystal can dissolve.", "A charged defect comes with free carriers or with other defects that balance its charge, and their own scattering is left out, as is any heat that carriers conduct. For a shallow dopant, the free carriers can scatter more than the dopant does.", "The charge's pull on the ions is included only within the supercell. In 16 tests in r²SCAN, carrying it on to 11 Å by Coulomb's law typically raised the added resistivity by about 10% (from −4 to +21%), so it's probably a little low here, unless other charges screen that pull. The rates at the lowest frequencies typically rose by half, and at most nearly threefold, while some others fell. In 56 more tests it moved the lowest resonance by over 10% in about a tenth, and at most by a factor of two.", "In r²SCAN the guest has moved 1.3 Å off the site of the O that it replaces, so it isn't a plain substitution, and is more like an interstitial beside a vacancy.", "Spin–orbit coupling is left out.", "In r²SCAN, the added resistivity at 1e20 per cm³ changes by 0.81% without the finest mesh of wavevectors, by relaxation times, and by 9.9% if the second neighbours' own force constants come from the strain alone.", "One of the pure crystal's shear moduli can be found from its long waves in two ways, which elasticity requires to agree. As speeds of sound, they differ by 9% in r²SCAN, probably from errors in the supercell's most distant force constants. ", "The fit of r²SCAN's third-order constants leaves 9.4% of the cubic forces unexplained, against 3 to 6% in most of our crystals, so the pure crystal's scattering is less sure.", "The pure crystal's own force constants and scattering rates were calculated once beforehand, in 731 core-hours, which the runs below leave out.", "VASP prints its BRMIX warning once in a charged cell's first, rough run, since that starts from neutral atoms' density. That one is harmless."]}, "run_times": ["r²SCAN relaxation in VASP (72 atoms): 742 s on 16 vCPUs (Intel Xeon).", "r²SCAN force constants in VASP, 4 runs (72 atoms): 816 to 2,035 s each on 16 vCPUs (Intel Xeon).", "the change in the force constants, and the supercell's stability, 4 runs: 1 to 2 s each on 4 vCPUs (AMD EPYC, Intel Xeon).", "r²SCAN relaxation in VASP, 2 runs (144 atoms): 294 to 1,601 s each on 32 vCPUs (AMD EPYC, Intel Xeon).", "r²SCAN force constants in VASP, 4 runs (144 atoms): 1,055 to 3,999 s each on 32 vCPUs (AMD EPYC, Intel Xeon).", "the T-matrix, and the Boltzmann equation in phono3py, 3 runs: 123 to 195 s each on 16 vCPUs (AMD EPYC, Intel Xeon).", "the scattering's phase shifts, for any resonances, 3 runs: 76 to 81 s each on 16 vCPUs (AMD EPYC, Intel Xeon).", "HSE06 relaxation in VASP (72 atoms): 1,504 s on 16 vCPUs (Intel Xeon).", "HSE06 force constants in VASP, 7 runs (72 atoms): 2,062 to 2,912 s each on 16 vCPUs (AMD EPYC, Intel Xeon).", "PBEsol relaxation in VASP (72 atoms): 198 s on 16 vCPUs (Intel Xeon).", "PBEsol force constants in VASP (72 atoms): 1,106 s on 16 vCPUs (Intel Xeon)."]}